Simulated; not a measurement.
{"material": "P4₁2₁2 SiO₂(101) on P6₃/mmc Co(0001)", "what": "A dielectric film's permittivity, and the inverse capacitance of its ideal interface, calculated in r²SCAN+rVV10", "check_against_measurements": "The interface capacitance from this method failed its check against measurements, so it is only an ideal, abrupt interface's and shouldn't be taken for a real device's. On six measured capacitors it did worse than guessing, being about 60 m²/F too low for two of amorphous Al₂O₃, for which sapphire stood in, and from 7 too low to 9 too high for the others. The permittivities were far better than guessing, but also missed the bars that were set beforehand: the static one through a few crystals with soft modes, and the electronic one narrowly.", "cell": {"method": "Both lattices are from r²SCAN+rVV10 in VASP, and the electrode is strained to fit the film. This is the pair's smallest fit, whose faces needn't be those that would grow. The learned potential PET-MAD, with D3's dispersion, relaxed 32 placings and chose the endings and how the two lie. The potential has no spin, so it held the electrode rigid, with stand-ins for any Fe or Co. r²SCAN+rVV10 in our DFT code then relaxed the stack to 0.01 eV/Å, within any symmetry that it nearly had, and with the electrode's last 3 Å held where that potential left it. In DFT the electrode started as a ferromagnet. It wasn't searched for unstable modes, and nothing tests whether the two would react.", "film": {"bulk_lattice_lengths_A": [4.954, 4.954, 6.855], "atoms": 72, "thickness_between_outer_atoms_A": 23.0, "plane_at_the_interface_before_relaxing": "1 O"}, "electrode": {"bulk_lattice_lengths_A": [2.466, 2.466, 4.003], "atoms": 48, "thickness_between_outer_atoms_A": 10.1, "plane_at_the_interface_before_relaxing": "8 Co", "strain_in_the_plane": "+0.4% and −1.0%"}, "shortest_distance_across": "1.99 Å, from the electrode's Co to the film's O"}, "definitions": "The permittivity is along the film's normal. For a film of thickness t, 1/C per area is t/(ε ε₀) plus this one interface's inverse capacitance, and a capacitor's other interface adds its own. t counts from where the film would begin if all its atoms had the density of its middle, and each Å by which that plane is moved into the film adds 11.29/ε m²/F. A negative value only means that the film acts thinner than t. The added oxide thickness is the same quantity in Å of SiO₂. The electrode's imperfect screening is included. A small part of that, the Fermi level's rise within its bands, was worked out from its levels outside the program. Here t counts from 1.12 Å above the electrode's highest atom. Our DFT code's own output counts t from the input's dielectric_boundary, midway between the two sides, and lacks that small part, so it prints another value.", "with_relaxed_ions": {"method": "r²SCAN+rVV10, on 5×3 k-points with 0.15 eV of Gaussian smearing. A charged sheet over the film draws in 3×10¹² electrons per cm², and the values come from a straight line through the potential's change in the film. The ions relax in its field, at 0 K, with the film free along its normal and in shear but clamped in its plane. Constant forces cancel those that the first relaxation left.", "program": "Our DFT code (PAW, 500 eV)", "known_error": "The permittivity was a median of 4% from measurements at room temperature, on 39 crystals, but four of the five measured above 30 came out 18 to 110% too high. The inverse capacitance failed its check, and in trials on about 40 stacks a thicker film, a tighter relaxation or an electrode's finer k-mesh moved it by up to 0.8 m²/F, but for one that then fell into another structure.", "warnings": ["Some of these results are doubtful; see the notes after them."], "moment_of_the_cell_bohr_magnetons": 85.5, "errors_from_the_lines_bend_and_any_leak_alone": {"permittivity": 0.07, "inverse_capacitance_m2_per_F": 0.6}, "static_permittivity": 4.05, "inverse_interface_capacitance_m2_per_F": -2.5, "added_oxide_thickness_A": -0.9, "notes_on_the_results": {"warnings": ["The gate stack's results may be inaccurate because the permittivity varies by 1.8% near the middle of the film. Use a thicker film of one material."]}}, "with_frozen_ions": {"method": "r²SCAN+rVV10, on 5×3 k-points with 0.15 eV of Gaussian smearing. A charged sheet over the film draws in 3×10¹² electrons per cm², and the values come from a straight line through the potential's change in the film. The ions are frozen.", "program": "Our DFT code (PAW, 500 eV)", "known_error": "The permittivity was 5% too high on average, against 36 measured crystals. This inverse capacitance wasn't compared with measurements. A k-mesh twice as fine moved it by up to 0.3 m²/F on ten electrodes. VASP repeated it within 0.5 on five of the six stacks that had a value in both codes.", "moment_of_the_cell_bohr_magnetons": 85.5, "errors_from_the_lines_bend_and_any_leak_alone": {"permittivity": 0.02, "inverse_capacitance_m2_per_F": 0.5}, "electronic_permittivity": 2.25, "inverse_interface_capacitance_m2_per_F": -2.0, "added_oxide_thickness_A": -0.7}, "bulk_crystal": {"method": "The dielectric response of the film's bulk crystal in r²SCAN+rVV10, along the film's normal, at 0 K and in a fixed cell", "program": "our DFT code", "known_error": "Against measurements, the electronic value was 5% too high on average (41 crystals). The static one was a median of 5% off (43), but up to 60% too high where a mode is soft, and over three times too high in rutile.", "pressure_at_this_lattice_GPa": -0.6, "static_permittivity": 4.01, "electronic_permittivity": 2.25}, "structure": {"about": "As relaxed above. The first 72 atoms are the film's.", "cell_in_the_plane_A": [[4.954, 0.0], [0.0, 8.458]], "symbols": "O Si O O Si O O Si O O Si O O Si O O Si O O Si O O Si O O Si O O Si O O Si O O Si O O Si O O Si O O Si O O Si O O Si O O Si O O Si O O Si O O Si O O Si O O Si O O Si O Co Co Co Co Co Co Co Co Co Co Co Co Co Co Co Co Co Co Co Co Co Co Co Co Co Co Co Co Co Co Co Co Co Co Co Co Co Co Co Co Co Co Co Co Co Co Co Co", "positions_A": "4.44 2.44 40.45; 4.48 3.58 39.42; 4.11 5.19 39.83; 1.00 3.82 38.70; 1.45 8.38 39.47; 5.01 7.72 39.32; 2.55 7.37 39.99; 3.79 6.60 39.20; 3.49 3.29 38.09; 1.90 1.26 38.85; 2.00 2.74 38.07; 3.38 6.59 37.65; 1.54 2.32 36.59; 3.39 6.45 36.04; 2.83 7.85 35.44; -0.08 6.17 35.49; 0.85 2.26 35.15; 4.42 1.44 35.21; 1.93 1.52 34.19; 3.24 0.62 34.48; 2.38 5.28 35.59; 0.51 3.73 34.59; 1.01 5.25 34.73; 3.78 8.49 33.07; 1.27 5.82 33.23; 4.32 0.61 31.67; 4.35 2.22 31.68; 0.88 0.11 31.46; 1.38 5.19 31.74; 4.87 4.75 31.24; 2.40 3.94 31.71; 3.80 3.57 31.00; 3.35 8.54 30.49; 1.99 6.30 30.74; 1.88 7.87 30.41; 3.57 3.38 29.41; 1.27 8.08 28.94; 3.90 3.12 27.86; 3.67 4.46 27.00; 0.47 2.63 27.70; 0.85 7.52 27.50; 4.28 7.00 27.52; 1.79 6.28 27.07; 3.33 6.00 26.67; 2.94 1.96 27.27; 1.03 0.30 26.48; 1.45 1.86 26.67; 3.51 6.30 25.10; 1.38 2.53 25.20; 3.93 6.07 23.57; 3.84 7.46 22.77; 0.50 5.53 23.53; 0.99 1.95 23.74; 4.43 1.40 23.81; 1.96 0.74 23.29; 3.48 0.57 22.79; 2.97 4.99 22.85; 1.13 3.12 22.65; 1.42 4.70 22.50; 3.72 1.16 21.30; 1.05 5.14 21.00; 4.09 0.55 19.86; 3.92 1.69 18.72; 0.63 8.38 19.89; 1.00 4.69 19.45; 4.48 4.23 19.00; 2.05 3.50 19.18; 3.41 3.21 18.28; 3.13 7.74 19.54; 1.35 6.05 18.61; 1.65 7.63 18.90; 1.61 8.37 17.46; 1.62 7.07 6.00; 2.86 7.78 8.01; 1.62 7.10 10.07; 2.86 7.79 12.04; 1.62 7.10 14.12; 2.89 7.80 16.04; 0.38 4.96 6.00; 1.62 5.66 8.01; 0.39 4.99 10.07; 1.62 5.68 12.03; 0.39 5.00 14.10; 1.61 5.65 16.07; 4.10 7.07 6.00; 0.38 7.78 8.01; 4.10 7.10 10.07; 0.39 7.79 12.04; 4.10 7.11 14.07; 0.34 7.81 16.03; 2.86 4.96 6.00; 4.10 5.66 8.01; 2.86 4.99 10.07; 4.10 5.67 12.02; 2.85 5.00 14.10; 4.09 5.68 15.99; 1.62 2.84 6.00; 2.86 3.55 8.01; 1.62 2.87 10.07; 2.86 3.57 12.03; 1.63 2.88 14.10; 2.90 3.55 16.07; 0.38 0.73 6.00; 1.62 1.43 8.01; 0.39 0.76 10.07; 1.62 1.45 12.04; 0.38 0.78 14.13; 1.63 1.45 16.12; 4.10 2.84 6.00; 0.38 3.55 8.01; 4.10 2.87 10.07; 0.38 3.56 12.03; 4.10 2.89 14.08; 0.41 3.56 16.00; 2.86 0.73 6.00; 4.10 1.43 8.01; 2.86 0.76 10.07; 4.10 1.44 12.03; 2.86 0.78 14.14; 4.10 1.51 16.05"}, "run_times": ["structure search with the learned potential PET-MAD and D3 (120 atoms): 318 s on 16 vCPUs (Intel Xeon).", "r²SCAN+rVV10 relaxation of the stack in our DFT code (120 atoms): 1,460 s on 32 vCPUs (AMD EPYC).", "r²SCAN+rVV10 gating of the stack with frozen ions in our DFT code (120 atoms): 725 s on 32 vCPUs (AMD EPYC).", "r²SCAN+rVV10 gating of the stack with relaxed ions in our DFT code (120 atoms): 5,119 s on 60 vCPUs (Intel Xeon).", "r²SCAN+rVV10 dielectric response of the bulk crystal in our DFT code (12 atoms): 39 s on 16 vCPUs (AMD EPYC)."]}